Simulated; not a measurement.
{"formula": "MnFeAl", "space_group": "Pnma", "property": "orbital make-up of the electronic states", "method": {"name": "r²SCAN, with Löwdin's projections of the states", "program": "our DFT code", "known_error": "In our tests on 61 crystals, our DFT code and VASP agreed within 0.05 eV on a centre and 1 point on a share nine times in ten, but another choice of orbitals often changes a share by 10 to 60% of itself, and typically moves a centre by 0.1 eV, or by 0.3 for an early metal's d and 0.7 for a metal's p."}, "notes": ["Our DFT code projects the states on free atoms' orbitals, made orthogonal by Löwdin's method, and our own script averages over energy, so counts and shares are approximate.", "A shell's centre is the mean energy of the middle 80% of its filled states, over all its element's atoms, and its marks are the means around their 10% and 90% points. Its count includes its share of the bonds, so a formally empty shell has one too.", "Energies are from the Fermi level, and states are counted down to −12 eV, or −17 for Al 3p. A shell may have gaps between its marks, so its centre is a mean and needn't be a level. Weight in a distant band can pull a mark far out, and the centre too.", "Densities of states are of both spins, and are converged to about 5%, except beside narrow peaks and in dips. Those at the Fermi level are averaged over about 0.1 eV, so beside a steep edge they take in its tail.", "The rest of the states lies in shells that aren't named, such as most elements' outer s, or in no orbital, as between the atoms. Most metals' empty p shells aren't projected on, so their neighbours' counts and shares take in part of that weight.", "The remaining notes are on the crystal's structure and ground state.", "r²SCAN puts the magnetic metals Cr, Fe and Co too low in energy beside many of their compounds, so one that has been made can seem unstable, most of all where that element is among its competing phases.", "r²SCAN can give a metal moments that are too large, or that the real one lacks, and can choose the wrong order.", "r²SCAN's large moments on Mn made several metals' volumes over 5% too large in our tests."], "caution": "The crystal's structure or ground state is in some doubt; see the notes after the results.", "values": {"filled_shells": {"Mn 3d": {"electrons_per_atom": 5.7, "centre_eV": -2.43, "lower_mark_eV": -4.3, "upper_mark_eV": -0.7}, "Fe 3d": {"electrons_per_atom": 6.9, "centre_eV": -2.2, "lower_mark_eV": -4.1, "upper_mark_eV": -0.6}, "Al 3p": {"electrons_per_atom": 2.6, "centre_eV": -3.51, "lower_mark_eV": -6.8, "upper_mark_eV": -0.9}}, "states_at_the_fermi_level_per_eV_per_atom": 0.37, "mean_states_per_eV_per_atom_in_ranges_from_the_fermi_level": {"−1.5 to 0 eV": 1.0, "−0.3 to 0 eV": 0.56, "0 to 0.3 eV": 0.45, "0 to 1.5 eV": 0.54}, "shares_at_the_fermi_level_percent": {"Fe 3d": 41, "Mn 3d": 30, "Al 3p": 16, "the rest": 12}, "states_at_the_fermi_level_per_eV_per_atom_of_its_element": {"Mn 3d": 0.33, "Fe 3d": 0.46, "Al 3p": 0.18}}, "structure": {"cell": {"a": 5.164, "b": 4.028, "c": 7.49}, "sites": [["Mn", "4c", 0.0521, 0.25, 0.2375], ["Fe", "4c", 0.1769, 0.25, 0.9036], ["Al", "4c", 0.1822, 0.25, 0.575]], "relaxed_in": "r²SCAN", "starting_structure": "a calculated one from the Open Quantum Materials Database"}, "ground_state": {"method": "r²SCAN", "program": "our DFT code", "energy_above_hull_meV_per_atom": 69, "magnetic_order": "antiferromagnetic", "kind_of_order_is_decided_in_this_method": false}, "notes_on_the_results": {"notes": ["Within 1.5 eV of the Fermi level the density of states, per eV and atom and averaged over about 0.1 eV, is highest (1.40) at −1.40 eV. Within 1.5 eV of the Fermi level it is lowest (0.36) at +0.05 eV.", "The remaining notes are on the crystal's structure and ground state.", "Another structure of this formula, one from Alexandria in space group P4/nmm, lies 25 meV per atom below the crystal.", "The magnetic order is undecided, since the lowest states are too close to rank with confidence.", "In its magnetic order, a distortion shifts atoms by up to 0.03 Å, which is averaged out in the structure that is given."]}, "run_times": {"this_property": ["Our DFT code, r²SCAN single point with density of states (24 atoms, 180 k-points, 1,008-point k-mesh for the density of states, spin-polarised): 3.1 min on 16 vCPUs (AMD EPYC)."]}}